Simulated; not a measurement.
{"formula": "TiNi7", "space_group": "Fm-3m", "property": "Bader charges", "method": {"name": "r²SCAN, with Bader's analysis of the density", "program": "our DFT code", "known_error": "In our tests on over 100 crystals, our DFT code's and VASP's mean charges of an element differed by 0.01 e in the median, and by about 0.3 e at most, in perchlorates, where our DFT code's match a calculation with all the electrons."}, "notes": ["Sites are numbered by element in the order of the structure's list, and are given only where an element's atoms differ by 0.05 e or more.", "A Bader charge is not an oxidation state: in a salt it's usually smaller, and in an alloy it also counts how the atoms share the space.", "Our own script averages the atoms' charges, and gives any maximum of the density on a bond between two like atoms of a non-metal or metalloid to those atoms.", "Electrons between the atoms, as in an electride, count as an atom's unless the density has a maximum there.", "The remaining notes are on the crystal's structure and ground state.", "r²SCAN can give a metal moments that are too large, or that the real one lacks, and can choose the wrong order."], "structure": {"cell": {"a": 7.057}, "sites": [["Ti", "4a", 0, 0, 0], ["Ni", "4b", 0.5, 0.5, 0.5], ["Ni", "24d", 0, 0.25, 0.25]], "relaxed_in": "r²SCAN", "starting_structure": "a calculated one from the Alexandria database"}, "values": {"mean_charges_e": {"Ti": 1.4, "Ni": -0.2}, "charges_of_unlike_sites_e": {"Ni1": 0.1, "Ni2": -0.25}, "mean_basin_volumes_Å3": {"Ti": 8.8, "Ni": 11.3}}, "ground_state": {"method": "r²SCAN", "program": "our DFT code", "energy_above_hull_meV_per_atom": 79, "magnetic_order": "ferromagnetic"}, "run_times": {"this_property": ["Our DFT code, r²SCAN single point with Bader charges (8 atoms, 1,024 k-points, spin-polarised): 28 s on 4 vCPUs (AMD EPYC)."]}}